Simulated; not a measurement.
{"formula": "Sc6RuGe2", "space_group": "P-62m", "property": "magnetic moments under pressure", "method": {"name": "r²SCAN, from cells of slightly less and more volume with the shape and atoms relaxed, at 0 K", "program": "dft", "known_error": "In our tests of r²SCAN on three strongly magnetic metals, the net moment's fall with pressure was within 12% of the measured one in two of them, but three times too small in YFe₂, and in 29 crystals whose d ln m/d ln V was 1 or more, another meta-GGA found no magnetic order in half, and typically differed by a factor of two in the rest."}, "caution": "The crystal's structure or ground state is in some doubt; see the notes after the results.", "structure": {"cell": {"a": 7.274, "c": 4.014}, "sites": [["Sc", "3f", 0.4108, 0, 0], ["Sc", "3g", 0.753, 0, 0.5], ["Ru", "1a", 0, 0, 0], ["Ge", "2d", "1/3", "2/3", 0.5]], "relaxed_in": "r²SCAN", "starting_structure": "a calculated one from the Alexandria database"}, "values": {"log_moment_slope_with_log_volume": -0.14, "hydrostatic_bulk_modulus_GPa": 88.9}, "ground_state": {"method": "r²SCAN", "program": "dft", "energy_above_hull_meV_per_atom": 38, "magnetic_order": "ferromagnetic", "kind_of_order_is_decided_in_this_method": false}, "notes_on_the_results": {"notes": ["With 2% less and more volume (steps of 0.02 in ln V), and the shape and atoms relaxed, in the same magnetic order, the pressure changes by +1.84 and −1.71 GPa, which is a bulk modulus of 88.9 GPa. Each 1% of volume changes a by 0.31% and c by 0.38%.", "The integral of the spin density's size, which is 0.14 μB per atom, changes by +0.34% when squeezed and by −0.22% when stretched, so d ln m/d ln V is −0.14. The net moment changes by +0.019 and −0.018 μB per formula unit.", "The remaining notes are on the crystal's structure and ground state.", "The magnetic order is undecided, since the lowest states are too close to rank with confidence. DFT often gives a metal weak moments that the real one lacks, so this one's may not be real."]}, "run_times": {"this_property": ["r²SCAN relaxation in a fixed cell, 5 runs (9 atoms, 588 k-points, spin-polarised): from 20 s (1 step) to 44 s (3 steps) on 16 vCPUs, summing to 2.8 min."]}}